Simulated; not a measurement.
{"material": "A free film of polar orthorhombic (Pca2₁) Hf0.5Zr0.5O2 with (001) faces, 2 layers of cations thick, at its crystal's own lattice, with 2 × (H2O taken up) on each face of the cell, with 1 × (H⁺ taken off on the polarisation's positive face and H⁺ added on its negative one) in the cell", "series": ["A free film of polar orthorhombic (Pca2₁) Hf0.5Zr0.5O2 with (001) faces, at its crystal's own lattice, with 2 × (H2O taken up) on each face of the cell, with 1 × (H⁺ taken off on the polarisation's positive face and H⁺ added on its negative one) in the cell. What changes is the thickness.", "A free film of a compound in the phase polar orthorhombic (Pca2₁) with (001) faces, 2 layers of cations thick, at its crystal's own lattice, with 2 × (H2O taken up) on each face of the cell, with 1 × (H⁺ taken off on the polarisation's positive face and H⁺ added on its negative one) in the cell. What changes is the compound.", "A free film of polar orthorhombic (Pca2₁) Hf0.5Zr0.5O2 with (001) faces, 2 layers of cations thick, at its crystal's own lattice, with 2 × (H2O taken up) on each face of the cell. What changes is what cancels the polarisation's bound charge."], "method": "Plane-wave PAW DFT in VASP 6.6.1, with static nuclei and a 600 eV cutoff, on a neutral periodic film of Zr2Hf2O12H8 with 14 Å of vacuum and a dipole correction. It was cut from the crystal's r²SCAN+rVV10 structure (indexed on a cell of 5.249, 5.038 and 5.061 Å at 90.0°, 90.0° and 90.0°), with a face of 5.038 × 5.249 Å at 90.0°. Hf and Zr fill alternate planes, which cross the film. Energies are on a 2×2 k-mesh that is shifted off Γ. Levels are on a 2×2 one with Γ, which can miss a band's edge, and so are HSE06's energies, as differences from r²SCAN+rVV10's. One-shot HSE06 is HSE06's energy and levels on r²SCAN+rVV10's orbitals, without self-consistency. There is no vibrational energy, substrate or electrode. The learned potential PET-MAD, with an electrostatic term of ours, relaxed 1086 arrangements of a face on 1 cut of the crystal, with the inside held, and then 39 whole films. It also relaxed 9 starts made from the forms that like films take at another thickness or strain, in a smaller cell or in a like compound, or from its own with Hf and Zr exchanged. With steps from PET-MAD, r²SCAN+rVV10 relaxed 3 structures, and this is the lowest that keeps the phase. The others ended +0.00 and +0.12 eV from it. No larger cell was searched, and no other phase unless this film or a like one fell into it. Every atom was free, with no symmetry. The other functionals' values are single points on that structure and on its crystal's. By our own marks, a film keeps its phase if at most a twentieth of its middle layers' bonds break, as few are new, and as vectors they lie within 0.35 Å of the crystal's on average. A bond that moves by over 1.2 Å counts as broken.", "known_errors": ["We have no measured energy for this sort of ending.", "The crystals' ionisation energies in HSE06, one-shot or self-consistent, against 9 from photoemission on oxides and GaN: 7% off on average (our mark is 10%), and 3 are too large in size; the changes between them are 71% off (mark 50%), and 24 of 27 go the right way. This missed our marks.", "A search with twice the effort, from another seed, found a lower form, by over 0.02 J/m², in 3 of 34 films with an ending or moved ions that keep their phase. The largest gain was 0.09 J/m², or 8% of their mean surface energy.", "The records give the forms so found, but a film with no such start may have missed as much.", "With hydrogen on the faces, the levels depend on which of several nearly tied arrangements is lowest. In 33 of our first 94 watered films with several forms, those within 0.1 eV of each other differed by over 0.5 eV in the vacuum's step, and by up to 1.9 eV, or 30% of an ionisation energy.", "In PBEsol, Quantum ESPRESSO's energies for each area differ from VASP's by 1.1% on average, in 82 of our bare films.", "On average over the 306 of our bare Hf0.5Zr0.5O2 films that had both, one-shot HSE06 differs from self-consistent HSE06 by 0.2% in the energy for each area, +0.05 eV (+0.6%) in the ionisation energy and +0.13 eV (+2.4%) in the gap."], "doubts": ["Some of these results are doubtful; see the notes after them."], "thickness_at_the_crystal's_density_nm": 0.51, "r²SCAN+rVV10_phase": "Of the 14 bonds that its middle has as cut, it has broken 0, and it has made 0 new. As vectors they lie 0.07 Å from the crystal's. The coordination there is 6.8. So it keeps its phase.", "energies": {"about": "The film's energy over that of its crystal and the gases, for the area of its two faces, so it's their mean. The cell takes up 4 H2O, as free molecules at 0 K.", "surface_energy_J_per_m2": {"r²SCAN+rVV10": -0.181, "r²SCAN": -0.216, "PBEsol": -0.262, "LDA": -0.573, "one-shot HSE06": -0.095, "HSE06": -0.1}, "the_compound's_usual_phase": "monoclinic (P2₁/c)", "the_film's_energy_over_that_phase's_crystal_and_the_gases_meV_per_cation": {"r²SCAN+rVV10": -109.9, "r²SCAN": -122.5, "PBEsol": -160.4, "LDA": -428.9, "one-shot HSE06": -11.3, "HSE06": -15.3}, "its_own_crystal's_part_of_that_meV_per_cation": {"r²SCAN+rVV10": 39.3, "r²SCAN": 55.3, "PBEsol": 55.8, "LDA": 43.9, "one-shot HSE06": 66.7, "HSE06": 67.1}, "coverage": "7.56 × (H2O taken up) per nm²", "energy_of_the_change_from_the_bare_film_eV": {"for": "the whole cell", "r²SCAN+rVV10": -5.986, "r²SCAN": -5.266, "PBEsol": -5.227, "LDA": -7.183, "one-shot HSE06": -4.303, "HSE06": -4.313, "methods_agree_on_the_sign": "yes"}}, "r²SCAN+rVV10_stress": {"about": "The film's stress beyond its crystal's, as the mean of its two faces. It's positive where a face would shrink, and x is along the cell's first axis.", "surface_stress_N_per_m": {"xx": -0.57, "yy": -1.01, "xy": -0.81}}, "r²SCAN+rVV10_polarisation": {"the_crystal's_bound_charge_by_formal_charges": "0.91 e on each face of the cell (55 μC/cm²), positive on the bottom", "opposite_charge_of_the_moved_ions_e": 1, "cations'_mean_shift_against_the_anions_along_x_y_and_the_normal_A": {"in_the_crystal": [0.0, 0.0, -0.289], "in_the_film's_middle": [0.02, -0.019, -0.321]}, "about_that_shift": "The film's is only rough, and can be about 0.1 Å off. It's taken from the anions that are bonded to its middle cations, so it weighs them unevenly and takes in the next layers too."}, "levels_eV": {"the_top's_vacuum_over_the_bottom's": {"r²SCAN+rVV10": 0.18, "r²SCAN": 0.18, "PBEsol": 0.18, "LDA": 0.17, "HSE06": 0.14}, "about_the_edges": "Against the vacuum beside each face. The film's own edges are its last filled and first empty levels, wherever in the film they lie. The crystal's edges are those of the bulk, placed by the mean potential at the middle layers' cations, so they leave out surface states and confinement.", "the_film's_own_edges": {"r²SCAN+rVV10": {"top": {"ionisation_energy": 6.22, "electron_affinity": 1.5}, "bottom": {"ionisation_energy": 6.05, "electron_affinity": 1.33}, "gap": 4.71}, "one-shot HSE06": {"top": {"ionisation_energy": 7.0, "electron_affinity": 1.01}, "bottom": {"ionisation_energy": 6.83, "electron_affinity": 0.84}, "gap": 5.99}, "HSE06": {"top": {"ionisation_energy": 6.95, "electron_affinity": 1.06}, "bottom": {"ionisation_energy": 6.81, "electron_affinity": 0.92}, "gap": 5.89}}, "the_crystal's_edges": {"r²SCAN+rVV10": {"top": {"ionisation_energy": 6.24, "electron_affinity": 1.65}, "bottom": {"ionisation_energy": 6.07, "electron_affinity": 1.48}, "gap": 4.58}, "one-shot HSE06": {"top": {"ionisation_energy": 6.99, "electron_affinity": 1.16}, "bottom": {"ionisation_energy": 6.82, "electron_affinity": 0.99}, "gap": 5.83}, "HSE06": {"top": {"ionisation_energy": 6.95, "electron_affinity": 1.22}, "bottom": {"ionisation_energy": 6.81, "electron_affinity": 1.08}, "gap": 5.73}}}, "r²SCAN+rVV10_structure": {"about": "Coordinations are Hoppe's effective ones, with their weighted bond lengths. An anion's charge is Bader's, with its hydrogens'. A face's anions are those down to 1.2 Å under its outer layer of cations.", "space_group_within_0.05_A": "P1", "its_cut_leaves_two_like_faces": false, "the_crystal": {"coordination": 6.8, "bond_A": 2.139, "bader_charge_e": 2.67, "anions": ["4 O on 3 cations at 2.11 Å, -1.33 e", "4 O on 4 cations at 2.18 Å, -1.34 e"]}, "layers_of_cations_from_the_top": {"coordination": [6.8, 6.7], "bond_A": [2.135, 2.14], "bader_charge_e": [2.68, 2.68]}, "spacings_between_them_A": [2.513], "their_changes_from_the_crystal's_percent": [-0.7], "each_face's_anions_and_any_foreign_ones_inside": {"top": ["2 O on 3 cations at 2.11 Å, -1.32 e", "1 OH on 1 cation at 2.10 Å, -0.70 e", "2 OH on 2 cations at 2.17 Å, -0.68 e", "1 OH2 on 1 cation at 2.29 Å, -0.01 e"], "bottom": ["1 O on 2 cations at 2.01 Å, -1.29 e", "3 OH on 2 cations at 2.17 Å, -0.68 e"]}, "cell_A": [[5.038, 0.0, 0.0], [-0.002, 5.249, 0.0], [0.0, 0.0, 20.8]], "fractional_positions": {"H": "0.4887 0.8088 0.6639; 0.9314 0.4709 0.6631; 0.5023 0.3078 0.6629; 0.9858 0.7783 0.6603; 0.1170 0.1190 0.6439; 0.2111 0.5017 0.3887; 0.7193 0.9030 0.3815; 0.4852 0.2361 0.3361", "O": "0.0669 0.6004 0.6575; 0.9317 0.0712 0.6501; 0.4408 0.2535 0.6214; 0.5372 0.7598 0.6211; 0.9203 0.3740 0.5340; 0.0696 0.8686 0.5284; 0.5433 0.7441 0.5021; 0.4521 0.2443 0.5000; 0.9281 0.1363 0.4163; 0.0944 0.6264 0.4107; 0.5740 0.7772 0.3810; 0.4323 0.2758 0.3793", "Hf": "0.7311 0.0368 0.5620; 0.2723 0.9696 0.4400", "Zr": "0.2705 0.5416 0.5604; 0.7352 0.4603 0.4407"}}, "notes_on_the_results": {"doubts": ["Its polar shift is only rough, and can be off by up to 40% of the crystal's. It's taken from its middle cations' bonded anions alone, as the film is too thin or too rearranged for their whole cages.", "The bare film leaves this phase, so the energy of the change from it includes that, and is only rough. "]}, "run_times": ["a crystal's r²SCAN+rVV10 relaxation in VASP, with steps from PET-MAD, 2 runs (12 atoms): 219 to 255 s each on 16 vCPUs (AMD EPYC).", "a search of the faces with the learned potential PET-MAD, 5 runs (12 to 24 atoms): 113 to 277 s each on 16 vCPUs (AMD EPYC, Intel Xeon).", "a film's r²SCAN+rVV10 relaxation in VASP, with steps from PET-MAD, 3 runs (24 atoms): 154 to 227 s each on 16 vCPUs (AMD EPYC, Intel Xeon).", "relaxations with the learned potential PET-MAD, 4 runs (12 to 24 atoms): 24 to 26 s each on 8 vCPUs (AMD EPYC, Intel Xeon).", "a film's single points in VASP, in r²SCAN+rVV10, r²SCAN, PBEsol and the LDA, with Bader's charges by critic2 (24 atoms): 226 s on 16 vCPUs (AMD EPYC).", "a film's one-shot HSE06 single point in VASP, after one in r²SCAN+rVV10, 2 runs (12 to 24 atoms): 98 to 110 s each on 16 vCPUs (Intel Xeon).", "a film's HSE06 single point in VASP, after one in r²SCAN+rVV10, 2 runs (12 to 24 atoms): 282 to 504 s each on 16 vCPUs (AMD EPYC).", "a crystal's single points in VASP, in r²SCAN+rVV10, r²SCAN, PBEsol and the LDA, with Bader's charges by critic2 (12 atoms): 192 s on 8 vCPUs (AMD EPYC).", "a crystal's one-shot HSE06 single point in VASP, after one in r²SCAN+rVV10, 3 runs (12 atoms): 125 to 210 s each on 8 vCPUs (AMD EPYC).", "a crystal's HSE06 single point in VASP, after one in r²SCAN+rVV10 (12 atoms): 576 s on 16 vCPUs (Intel Xeon).", "a crystal's single points in VASP, in r²SCAN+rVV10, r²SCAN, PBEsol and the LDA, with Bader's charges by critic2, 2 runs (12 atoms): 215 to 322 s each on 16 vCPUs (AMD EPYC).", "a crystal's HSE06 single point in VASP, after one in r²SCAN+rVV10, 2 runs (12 atoms): 929 to 1,308 s each on 32 vCPUs (AMD EPYC).", "a film's r²SCAN+rVV10 relaxation in VASP, with steps from PET-MAD, 5 runs (12 atoms): 178 to 1,176 s each on 8 vCPUs (AMD EPYC, Intel Xeon).", "a film's single points in VASP, in r²SCAN+rVV10, r²SCAN, PBEsol and the LDA, with Bader's charges by critic2 (12 atoms): 200 s on 8 vCPUs (AMD EPYC).", "a molecule's r²SCAN+rVV10 relaxation in VASP, and its single points in the other functionals (3 atoms): 457 s on 16 vCPUs (AMD EPYC)."]}